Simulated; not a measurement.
{"formula": "Tl6SCl4", "space_group": "P4/mnc", "property": "surface energy and band edges", "of": {"face": "(1 0 0)", "termination": "half a plane of Tl2S, with Tl at 1.02 Å beneath it as cut"}, "method": {"name": "r²SCAN+rVV10 on a slab, with HSE06 for the band edges that are marked so", "program": "dft", "known_error": "In our tests on ten faces, ionisation energies were on average 0.4 eV off in HSE06 and 0.8 in r²SCAN, and up to 1.1 and 1.7 too low (MgO), and seven faces' affinities 0.3 and 0.4 eV off on average, and up to 0.9 and 1.2; the surface energy is untested."}, "notes": ["The cut leaves half of one plane on each side, and a face that ends in a whole plane can have very different values.", "The slab is bare and stoichiometric. A learned potential (PET-OMat) chose its cut and starting positions, from which r²SCAN+rVV10 relaxed it, with its middle held. A reconstruction may have been missed.", "The remaining notes are on the crystal's structure and ground state.", "Without spin–orbit coupling, the gap in r²SCAN+rVV10 of a halide of Tl or Pb is typically about 10% too narrow.", "With spin–orbit coupling a gap in r²SCAN+rVV10 is usually too narrow, so it needn't be nearer the real one than the gap without."], "values": {"surface_energy_J_per_m2": 0.32, "ionisation_energy_eV": 4.81, "electron_affinity_eV": 3.03, "ionisation_energy_hse06_eV": 4.92, "electron_affinity_hse06_eV": 2.83, "gap_at_face_eV": 1.77, "tensile_surface_stress_averaged_over_directions_N_per_m": 0.3, "outer_atoms_move_out_from_slab_middle_A": {"Tl": -0.04, "S": -0.06}}, "structure": {"cell": {"a": 8.311, "c": 9.167}, "sites": [["Tl", "4e", 0, 0, 0.3069], ["Tl", "8h", 0.1223, 0.328, 0], ["S", "2a", 0, 0, 0], ["Cl", "8g", 0.1635, 0.6635, 0.25]], "relaxed_in": "r²SCAN+rVV10", "starting_structure": "a calculated one from the Materials Project", "slab": {"atoms": 132, "thickness_A": 24.9, "surface_cell": {"a": 8.31, "b": 18.33, "gamma": 90.0}}}, "ground_state": {"method": "r²SCAN+rVV10", "program": "dft", "energy_above_hull_meV_per_atom": 0, "magnetic_order": "none"}, "notes_on_the_results": {"notes": ["The cut breaks 15.8 Tl–Cl (3.15 to 3.63 Å) and 2.6 Tl–S (2.91 Å) bonds per nm², besides 3.9 Tl–Tl (3.51 to 3.54 Å) contacts, for the two new faces together.", "The values leave out spin–orbit coupling, which takes the crystal's gap from 1.77 to 1.56 eV, and can move both band edges.", "Another cut of this face gives 0.33 J/m²."]}, "run_times": {"this_property": ["The learned potential PET-OMat, first guess at the structure, which DFT may not use (22 atoms): 9 s on 4 vCPUs (AMD EPYC).", "The learned potential PET-OMat, screening and relaxations of candidate slabs, 3 runs (at most 128 atoms): from 49 s (1 face) to 7.6 min (13 faces) on 16 vCPUs (AMD EPYC), summing to 9.9 min.", "r²SCAN+rVV10 relaxation in a fixed cell, 8 runs (cell with vacuum): from 29 s (44 atoms, 4 k-points, 6 steps) to 67 s (44 atoms, 4 k-points, 11 steps) on 16 vCPUs (AMD EPYC), summing to 6.2 min.", "r²SCAN+rVV10 single point, 12 runs: from 10 s (44 atoms, 18 k-points) to 3.0 min (132 atoms, 6 k-points, cell with vacuum) on 16 vCPUs (AMD EPYC), summing to 7.7 min.", "r²SCAN+rVV10 single point, 3 runs: from 8 s (22 atoms, 3×3×3 k-mesh) to 23 s (44 atoms, 2 k-points, cell with vacuum) on 4 vCPUs (AMD EPYC), summing to 41 s.", "r²SCAN+rVV10 single point with band energies, 4 runs (cell with vacuum): from 74 s (66 atoms, 6 k-points, bands at 14 k-points) to 3.5 min (132 atoms, 6 k-points, bands at 10 k-points) on 16 vCPUs (AMD EPYC), summing to 7.6 min.", "r²SCAN+rVV10 single point with band energies (22 atoms, 3×3×3 k-mesh, bands at 1 k-point): 13 s on 4 vCPUs (AMD EPYC).", "HSE06 single point, 5 runs: from 24 s (22 atoms, 3×3×3 k-mesh) to 3.6 min (88 atoms, 2 k-points, cell with vacuum) on 16 vCPUs (AMD EPYC), summing to 8.6 min.", "Together these used 11 vCPU-hours.", "These runs were for 4 cuts of its faces together."]}}